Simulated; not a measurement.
{"formula": "Ba12Au5In", "space_group": "Immm", "property": "electric field gradients and quadrupole couplings", "method": {"name": "r²SCAN", "program": "dft", "known_error": "These runs use the DFT code's usual PAW data, as the ground state did."}, "notes": ["The gradients are for atoms at rest. Vzz is the tensor's principal value of largest size. A coupling is the size of eQVzz/h, for the isotope's tabulated quadrupole moment Q (Stone, IAEA, INDC(NDS)-0833, 2021). A site's number counts its element's sites in the structure's order.", "Spin–orbit coupling is left out, which can move the gradients at and beside Au and In. In our tests it moved some heavy elements' by next to nothing, and Bi's in Bi₂Se₃ by over half.", "The gradients are those of the magnetic state, whose order, uneven filling of the orbitals or slight distortion can give a site a gradient or an asymmetry that the structure's symmetry forbids. Where it makes a site's atoms differ, the largest is given. An NQR line leaves out the hyperfine field of that order, which would split it.", "The remaining notes are on the crystal's structure and ground state.", "r²SCAN can give a metal moments that are too large, or that the real one lacks, and can choose the wrong order."], "caution": "Some of these results are doubtful; see the notes after them.", "structure": {"cell": {"a": 10.852, "b": 11.605, "c": 11.973}, "sites": [["Ba", "8l", 0, 0.1775, 0.231], ["Ba", "8m", 0.3127, 0, 0.3388], ["Ba", "8n", 0.2839, 0.1729, 0], ["Au", "2a", 0, 0, 0], ["Au", "4g", 0, 0.334, 0], ["Au", "4j", 0.5, 0, 0.1232], ["In", "2c", 0.5, 0.5, 0]], "relaxed_in": "r²SCAN", "starting_structure": "a calculated one from the Alexandria database"}, "values": {"sites": {"Ba1": {"Vzz_1e21_V_per_m2": -6.57, "asymmetry": 0.83, "isotope": "137Ba", "quadrupole_coupling_size_MHz": 37.5, "highest_NQR_line_MHz": 20.8}, "Ba2": {"Vzz_1e21_V_per_m2": -3.89, "asymmetry": 0.31, "isotope": "137Ba", "quadrupole_coupling_size_MHz": 22.2, "highest_NQR_line_MHz": 11.3}, "Ba3": {"Vzz_1e21_V_per_m2": -6.27, "asymmetry": 0.53, "isotope": "137Ba", "quadrupole_coupling_size_MHz": 35.8, "highest_NQR_line_MHz": 18.7}, "Au1": {"Vzz_1e21_V_per_m2": -14.3, "asymmetry": 0.74, "Vzz_axis": "along a", "isotope": "197Au", "quadrupole_coupling_size_MHz": 189, "highest_NQR_line_MHz": 102}, "Au2": {"Vzz_1e21_V_per_m2": -16.4, "asymmetry": 0.41, "Vzz_axis": "along a", "isotope": "197Au", "quadrupole_coupling_size_MHz": 217, "highest_NQR_line_MHz": 111}, "Au3": {"Vzz_1e21_V_per_m2": -12.4, "asymmetry": 0.84, "Vzz_axis": "along b", "isotope": "197Au", "quadrupole_coupling_size_MHz": 164, "highest_NQR_line_MHz": 91.2}, "In": {"Vzz_1e21_V_per_m2": 6.3, "asymmetry": 0.18, "isotope": "115In", "quadrupole_coupling_size_MHz": 118, "highest_NQR_line_MHz": 19.5}}}, "ground_state": {"method": "r²SCAN", "program": "dft", "energy_above_hull_meV_per_atom": 24, "magnetic_order": "ferrimagnetic"}, "notes_on_the_results": {"notes": ["By Löwdin's projections in the DFT code, Au1's d orbitals hold 9.72 electrons, and dxy + dx²−y² − (dxz + dyz)/2 − dz² is −0.01, with z along the axis of Vzz; Au2's d orbitals hold 9.69 electrons, and dxy + dx²−y² − (dxz + dyz)/2 − dz² is 0.00, with z along the axis of Vzz; Au3's d orbitals hold 9.71 electrons, and dxy + dx²−y² − (dxz + dyz)/2 − dz² is −0.02, with z along the axis of Vzz. These counts move charge from anions to cations, so they compare only between sites with like neighbours, and to about 0.03 electron. A positive imbalance makes Vzz more positive, but uneven p orbitals, which aren't counted, often outweigh it.", "The gradient at Au1, Au2 and Au3 is less sure than the known error says. Those of linear gold(I) were 11 to 38% too small, and those of square-planar gold(III) up to 1.9 mm/s off, most of all where the measured one is near zero.", "At Ba1, Ba2, Ba3 and In, a coarser mesh of k-points may change the gradient by up to a quarter, or by 0.04 × 10²¹ V/m² where it is small.", "Where the asymmetry is near 1, Vzz's sign and axis say little."]}, "run_times": {"this_property": ["r²SCAN single point with electric field gradients (18 atoms, 256 k-points, spin-polarised): 6.7 min on 16 vCPUs (Intel Xeon).", "r²SCAN single point with electric field gradients on a coarser k-mesh as a check (18 atoms, 5×5×5 k-mesh, spin-polarised): 2.5 min on 16 vCPUs (Intel Xeon).", "r²SCAN single point, 2 runs (18 atoms, 5×5×5 k-mesh, spin-polarised): 4.0 to 8.6 min each on 16 vCPUs (AMD EPYC).", "Together these used 5.8 vCPU-hours."]}}